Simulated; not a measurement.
{"formula": "MnTe", "space_group": "P6_3/mmc", "property": "band gap and magnetic moments under pressure", "method": {"name": "r²SCAN+rVV10, from cells of slightly less and more volume with the shape and atoms relaxed, at 0 K", "program": "dft", "known_error": "In our tests of r²SCAN on nine mostly stiff crystals without moments, the gap's dE/d ln V was on average 1.0 eV from the measured one and its dE/dP 7 meV per GPa, though a soft crystal's error per GPa can be many times that, and those tests say nothing of a magnet's slopes."}, "notes": ["The slopes leave out spin–orbit coupling, which can change them.", "The remaining notes are on the crystal's structure and ground state.", "A real form can lie above another if it is made at high pressure or temperature. DFT can also misrank two forms, as r²SCAN puts rutile above anatase, and hcp Co above bcc.", "Without a U, the gap in r²SCAN+rVV10 of a compound with moments on an open d shell can be several times too narrow.", "With spin–orbit coupling a gap in r²SCAN+rVV10 is usually too narrow, so it needn't be nearer the real one than the gap without.", "r²SCAN+rVV10 can choose the wrong magnetic order, or give one to a crystal that really has none."], "structure": {"cell": {"a": 4.108, "c": 6.576}, "sites": [["Mn", "2a", 0, 0, 0], ["Te", "2c", "1/3", "2/3", 0.25]], "relaxed_in": "r²SCAN+rVV10", "starting_structure": "a measured one from the Crystallography Open Database"}, "values": {"gap_slope_with_pressure_meV_per_GPa": -78.0, "gap_slope_with_log_volume_eV": 4.4, "least_direct_gap_slope_with_log_volume_eV": 2.56, "log_moment_slope_with_log_volume": 0.26, "hydrostatic_bulk_modulus_GPa": 56.5}, "measured": ["Measured: bulk modulus 54 GPa."], "ground_state": {"method": "r²SCAN+rVV10", "program": "dft", "energy_above_hull_meV_per_atom": 12, "band_gap_eV": 0.74, "band_gap_with_spin_orbit_eV": 0.48, "magnetic_order": "antiferromagnetic"}, "notes_on_the_results": {"notes": ["With 2% less and more volume (steps of 0.02 in ln V), and the shape and atoms relaxed, in the same magnetic order, the pressure changes by +1.17 and −1.09 GPa, which is a bulk modulus of 56.5 GPa. Each 1% of volume changes a by 0.34% and c by 0.32%.", "The r²SCAN+rVV10 gap changes by −92 meV when squeezed and by +84 meV when stretched, so dE/d ln V is 4.40 eV and dE/dP is −78.0 meV per GPa.", "The least direct gap changes by −53 meV when squeezed and by +50 meV when stretched, so its dE/d ln V is 2.56 eV and its dE/dP is −45.3 meV per GPa.", "The integral of the spin density's size, which is 2.29 μB per atom, changes by −0.54% when squeezed and by +0.51% when stretched, so d ln m/d ln V is 0.26.", "The remaining notes are on the crystal's structure and ground state.", "The crystal lies 12 meV per atom above another structure of this formula, one from our own calculations in space group P4/nmm."]}, "run_times": {"this_property": ["r²SCAN+rVV10 relaxation in a fixed cell, 5 runs (4 atoms, 486 k-points, spin-polarised, 1 step): 5 to 8 s each on 16 vCPUs (AMD EPYC), summing to 33 s.", "r²SCAN+rVV10 single point with band energies, 3 runs (4 atoms, 486 k-points, spin-polarised): from 10 s (bands at 65 k-points) to 12 s (bands at 66 k-points) on 4 vCPUs (AMD EPYC), summing to 34 s.", "Together these used 11 vCPU-minutes."]}}